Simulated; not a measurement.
{"formula": "Tl4Ce3S8", "space_group": "R-3m", "property": "effective masses", "method": {"name": "r²SCAN+rVV10 without spin–orbit coupling or phonons, as the bare bands' conductivity masses, averaged over each edge's carriers at 300 K", "program": "The DFT code and BoltzTraP2 26.3.1"}, "notes": ["A carrier's mass is the harmonic mean over directions.", "The distance to the next band is the least at one k-point, among the states within 0.1 eV of the edge.", "A density-of-states mass gives the effective density of states at 300 K, and can lie under the conductivity mass where a band isn't parabolic.", "Spin–orbit coupling on its heavy atoms can change the masses markedly.", "Values are capped at 50 mₑ. A heavier mass is only rough, and the interpolation's noise can make it far too light.", "Coordinates of k are in the reciprocal axes of the conventional cell.", "The remaining notes are on the crystal's structure and ground state.", "r²SCAN leaves the 4f electron of trivalent Ce at the Fermi level, which can make an insulator a metal. A partly filled 4f shell has several states in r²SCAN, and a calculation can end in one that is up to 0.1 eV per atom above the lowest.", "The ground state's two gaps alone don't show whether spin–orbit coupling has inverted the bands.", "With spin–orbit coupling a gap in r²SCAN+rVV10 is usually too narrow, unless the bands are inverted, so it needn't be nearer the real one than the gap without."], "caution": "Some of these results are doubtful; see the notes after them.", "structure": {"cell": {"a": 8.295, "c": 23.043}, "sites": [["Tl", "3a", 0, 0, 0], ["Tl", "3b", 0, 0, 0.5], ["Tl", "6c", 0, 0, 0.3592], ["Ce", "9d", 0.5, 0, 0.5], ["S", "6c", 0, 0, 0.2268], ["S", "18h", 0.1504, 0.8496, 0.1016]], "relaxed_in": "r²SCAN+rVV10", "starting_structure": "a calculated one from the Alexandria database"}, "values": {"electron_mass_mₑ": "over 50", "electron_masses_by_direction_mₑ": {"in the ab plane": "over 50", "along c": "over 50"}, "electron_density_of_states_mass_mₑ": 36, "effective_density_of_conduction_states_at_300_K_per_cm3": 5.4e+21, "conduction_bottom_at": "zone-boundary point k = (0, 0, 1.5)", "distance_to_the_next_conduction_band_eV": 0.0, "hole_mass_mₑ": 1.4, "hole_masses_by_direction_mₑ": {"in the ab plane": 1.1, "along c": 3.1}, "hole_density_of_states_mass_mₑ": 4.3, "effective_density_of_valence_states_at_300_K_per_cm3": 2.2e+20, "valence_top_at": "zone-boundary point k = (0, 0.5, 1)", "distance_to_the_next_valence_band_eV": 0.64}, "ground_state": {"method": "r²SCAN+rVV10", "program": "dft", "energy_above_hull_meV_per_atom": 133, "magnetic_order": "none"}, "notes_on_the_results": {"notes": ["Electrons, whose edge lies at the zone-boundary point k = (0, 0, 1.5): 94 mₑ in the ab plane and 740 along c, with a harmonic mean of 130. Their density-of-states mass, with all bands and valleys, is 36.0 mₑ. At the edge's own wavevector, the next band lies 0.02 eV higher. Among the states within 0.1 eV of the edge, that vertical distance falls to zero.", "The gap of these bands, 0.31 eV, is well under HSE06's with spin–orbit coupling, 0.77, so their edges may be other states than the real ones, or have other shapes.", "The conduction band may be cerium's 4f, which r²SCAN misplaces.", "The remaining notes are on the crystal's structure and ground state.", "In r²SCAN+rVV10, a gap as narrow as this crystal's is often half the real one, or less.", "Its Ce comes out tetravalent, with no moment, which is doubtful in a compound without N, O, F or Cl: in our tests Ce was trivalent in all 30 such compounds that had a gap and a measured structure, though most of their formulas ask for that. So the real crystal, if it exists, may have moments on Ce, and then a narrower gap or none, whatever the method's usual error."], "on_the_method": {"known_error": "We have no test on bands as narrow as its electrons', whose masses depend strongly on the functional, and whose real carriers often hop as small polarons."}}, "run_times": {"this_property": ["r²SCAN+rVV10 single point with band energies, 5 runs (15 atoms, 4×4×4 k-mesh): from 7 s (bands at 19 k-points) to 45 s (bands at 320 k-points) on 16 vCPUs (Intel Xeon), summing to 2.4 min.", "BoltzTraP2, band interpolation and Boltzmann transport (15 atoms, 19 bands, 371 irreducible k-points): 9 s on 4 vCPUs (AMD EPYC).", "Together these used 39 vCPU-minutes."]}}